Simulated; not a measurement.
{"formula": "CaY2Ag2", "space_group": "P4/mbm", "property": "relaxed structure and formation energy", "method": {"name": "r²SCAN", "program": "dft", "known_error": "On alloys and other crystals with few anions or none in our tests, it missed measured formation enthalpies by 0.05 eV per atom and volumes by 1.5% on average. Its competing phases and elements may have used any of our builds. Put on one zero, their energies agreed within 0.13 meV per atom in nine of ten, but about one magnetic run in fifty ended in another state."}, "notes": ["A learned potential took the relaxation's first steps, and DFT finished it. No distortion of lower symmetry was looked for, except any that an order of spins or orbitals brings, so the crystal may be unstable against one.", "The hull is built from a list of measured and predicted phases of these elements, in the same method. Most of those were relaxed by a learned potential and then loosely by DFT, which in a few left the potential's cell as it was.", "In our tests the cohesive energies of 22 transition metals missed by 0.4 eV per atom on average, and a compound carries its elements' errors in proportion.", "The states at the Fermi level are averaged over about 0.1 eV.", "The formation energy is relative to fcc Ca, hcp Y (ferromagnetic in r²SCAN, unlike the real metal; the moments lower that metal by about 40 meV per Y atom) and fcc Ag.", "Our list of phases has no other structure of this formula, so none was compared."], "caution": "Some of these results are doubtful; see the notes after them.", "structure": {"cell": {"a": 8.419, "c": 3.802}, "sites": [["Ca", "2a", 0, 0, 0], ["Y", "4h", 0.1573, 0.6573, 0.5], ["Ag", "4g", 0.3691, 0.8691, 0]], "relaxed_in": "r²SCAN", "before_relaxation": {"source": "a calculated one from the Alexandria database", "space_group": "P4/mbm", "cell": {"a": 8.461, "c": 3.797}, "sites": [["Ca", "2a", 0, 0, 0], ["Y", "4h", 0.1581, 0.6581, 0.5], ["Ag", "4g", 0.369, 0.869, 0]]}}, "values": {"formation_energy_eV_per_atom": -0.21, "energy_above_hull_meV_per_atom": 55, "cohesive_energy_eV_per_atom": 3.42, "band_gap_eV": 0.0, "states_at_fermi_level_per_eV_per_atom": 1.07, "unenhanced_sommerfeld_coefficient_mJ_per_K2_per_mol_of_atoms": 2.52, "density_g_per_cm3": 5.34, "volume_Å3_per_atom": 26.94, "magnetic_order": "none", "dimensions_of_bonding": 3, "is_polar": false, "nearest_neighbours_Å": {"Y–Ag": 3.09, "Ca–Ag": 3.3}, "neighbours": {"Ca": "4 Ag at 3.30 Å, 8 Y at 3.70 Å and 2 Ca at 3.80 Å", "Y": "6 Ag (4 at 3.09 and 2 at 3.16 Å) and 4 Ca at 3.70 Å", "Ag": "6 Y (4 at 3.09 and 2 at 3.16 Å), 1 Ag at 3.12 Å and 2 Ca at 3.30 Å"}, "shortest_distances_of_other_pairs_Å": {"Y–Y": 3.75}, "lowest_mixture_of_other_formulas": [{"formula": "Y2Ag", "space_group": "Pnma", "share_of_atoms": 0.36, "formation_energy_eV_per_atom": -0.221, "structure_is_by_analogy": true}, {"formula": "Ca5Ag3", "space_group": "I4/mcm", "share_of_atoms": 0.32, "formation_energy_eV_per_atom": -0.257, "structure_is_from": "the Materials Project"}, {"formula": "YAg", "space_group": "Pm-3m", "share_of_atoms": 0.32, "formation_energy_eV_per_atom": -0.323, "structure_is_from": "the Materials Project"}], "energy_above_that_mixture_meV_per_atom": 55}, "notes_on_the_results": {"notes": ["In a separate calculation of its elastic constants at 0 K, a strain lowered the structure's energy, so it came out mechanically unstable. These values are for it undistorted.", "No lower state came from starting with parallel or opposed spins."]}, "run_times": {"relaxation_and_ground_state": ["The learned potential PET-MAD, first guess at the structure, which DFT may not use (10 atoms): 11 s on 4 vCPUs (Intel Xeon).", "r²SCAN single point, 10 runs: from 8 s (10 atoms, 108 k-points, light settings) to 79 s (20 atoms, 54 k-points, spin-polarised, light settings) on 4 vCPUs (AMD EPYC), summing to 6.1 min.", "r²SCAN single point (20 atoms, 54 k-points, spin-polarised, light settings): 27 s on 16 vCPUs (AMD EPYC).", "r²SCAN relaxation (10 atoms, 160 k-points, 5 steps): 10 s on 16 vCPUs (AMD EPYC).", "r²SCAN single point with band energies (10 atoms, 160 k-points, bands at 109 k-points): 12 s on 16 vCPUs (AMD EPYC).", "Together these used 38 vCPU-minutes."]}}